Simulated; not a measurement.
{"formula": "Zr2Ir", "space_group": "Pnma", "property": "electric field gradients and quadrupole couplings", "method": {"name": "r²SCAN", "program": "dft", "known_error": "These runs use's own PAW data, which differ from the ground state's."}, "notes": ["The gradients are for atoms at rest. Vzz is the tensor's principal value of largest size. A coupling is the size of eQVzz/h, for the isotope's tabulated quadrupole moment Q (Stone, IAEA, INDC(NDS)-0833, 2021). A site's number counts its element's sites in the structure's order.", "Spin–orbit coupling is left out, which can move the gradients at and beside Ir. In our tests it moved some heavy elements' by next to nothing, and Bi's in Bi₂Se₃ by over half."], "caution": "Some of these results are doubtful; see the notes after them.", "values": {"sites": {"Zr1": {"Vzz_1e21_V_per_m2": -3.67, "asymmetry": 0.41, "isotope": "91Zr", "quadrupole_coupling_size_MHz": 15.6, "highest_NQR_line_MHz": 4.55}, "Zr2": {"Vzz_1e21_V_per_m2": -4.71, "asymmetry": 0.72, "isotope": "91Zr", "quadrupole_coupling_size_MHz": 20.1, "highest_NQR_line_MHz": 5.56}, "Ir": {"Vzz_1e21_V_per_m2": 14.7, "asymmetry": 0.14, "Vzz_axis": "at 40° to its shortest bond (to Zr)", "isotope": "191Ir", "quadrupole_coupling_size_MHz": 291, "highest_NQR_line_MHz": 146}}}, "structure": {"cell": {"a": 6.657, "b": 4.504, "c": 8.216}, "sites": [["Zr", "4c", 0.007, 0.25, 0.1731], ["Zr", "4c", 0.1503, 0.25, 0.5858], ["Ir", "4c", 0.2446, 0.25, 0.9144]], "relaxed_in": "r²SCAN", "starting_structure": "a calculated one from the Open Quantum Materials Database"}, "ground_state": {"method": "r²SCAN", "program": "dft", "energy_above_hull_meV_per_atom": 0, "magnetic_order": "none"}, "notes_on_the_results": {"notes": ["Among the atoms of Ir, Vzz lies along 2 different directions.", "By Löwdin's projections in the DFT code, Ir's d orbitals hold 7.94 electrons, and dxy + dx²−y² − (dxz + dyz)/2 − dz² is −0.01, with z along the axis of Vzz. These counts move charge from anions to cations, so they compare only between sites with like neighbours, and to about 0.03 electron. A positive imbalance makes Vzz more positive, but uneven p orbitals, which aren't counted, often outweigh it.", "The gradient at Ir is less sure than the known error says.", "At Zr1 and Zr2, a coarser mesh of k-points may change the gradient by up to a quarter, or by 0.04 × 10²¹ V/m² where it is small."]}, "run_times": {"this_property": ["r²SCAN single point with electric field gradients (12 atoms, 770 k-points): 2.0 min on 4 vCPUs (Intel Xeon).", "r²SCAN single point with electric field gradients on a coarser k-mesh as a check (12 atoms, 360 k-points): 22 s on 4 vCPUs (Intel Xeon).", "r²SCAN single point (12 atoms, 360 k-points): 9 s on 16 vCPUs (AMD EPYC).", "Together these used 12 vCPU-minutes."]}}